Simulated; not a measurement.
{"material": "amorphous Y₂O₃ on In₂AsP", "family": "amorphous insulators on silicon, germanium and other cubic channels", "design": {"channel": "In2AsP", "host": "Y", "guest": null, "share": 0.1, "nitrogen": 0}, "what": "one periodic stack of amorphous Y₂O₃ and In₂AsP(001), with two interfaces", "formula": "In48Y56As20O96P20", "method": "A stack is periodic, with two abrupt interfaces on In₂AsP(001), and has no native oxide, interlayer, hydrogen or fixed charge. Both of the channel's faces end in In. The insulator has just enough extra anions to take the electrons of the faces' cut bonds. The channel is an unstrained, ordered cell of eight atoms, and not a random alloy. The insulator was melted and quenched between the faces by the learned potential PET-MAD, with every mass set to 25 u, under restraints that keep the channel whole, its back bonds free of anions, the anions apart and the film unpolarised. Then r²SCAN relaxed it for up to about eight steps at one k-point, with the channel's inner planes held, and lined up the two sides by the potentials at their atoms. The insulator's edges are medians over 6 cells of the glass alone, which PET-MAD quenched and r²SCAN relaxed. They are from PBE0 with 1/ε∞ of exact exchange, in one snapshot of PET-MAD's zero-point and 300 K vibrations. The channel's edges are HSE06's at r²SCAN's lattice, with the valence edge raised as spin–orbit coupling raises r²SCAN's. The code is our DFT code, but for the channel's lattice and spin–orbit shift and the glass's ε∞, which are VASP's.", "check_against_measurements": {"summary": "This method failed its check, against internal photoemission from one group on 12 channels and photoemission from seven groups on silicon. Between channels, a change in the insulator's conduction edge over the channel's valence edge was 0.68 eV off (root mean square), where 0.5 was allowed and predicting no change gives 0.70. A change of insulator was 0.69 eV off for electrons, against 0.64, and 0.87 for holes, against 0.92. Without silica, both were about twice as far off as predicting no change. Against internal photoemission, the conduction edges of insulators other than silica lay 0.5 eV too low on silicon, on average, and 0.5 eV too high on germanium. Barriers for holes were 0.7 eV too high on average, and Al₂O₃'s and HfO₂'s on silicon 0.9 to 2.3 eV too high. Nine of the alloy channels weren't compared, SiGe among them. The channel's gap, which the barrier for electrons subtracts, is unchecked, as are the density, the permittivity and the bonds.", "properties": {}}, "caveats": ["The potential feels no long-range field, and it sets where the ions near the interface end up, and so the interface's dipole. Melting eight pairs again in r²SCAN moved their mean barriers by up to 0.7 eV, and the standard errors leave that out.", "A stack has a gap if r²SCAN gives it over 0.3 eV at its one k-point. The others are averaged in, and the mean is unsound if they are the majority.", "By our own rule, a cell is partly crystallised if its cations' strongest Bragg peak is over half a perfect crystal's. Glassy ones have 0.15 to 0.4 of it, and some lie between.", "The hybrid's gaps of these glasses can miss those of real films by about 2 eV either way. Silica's is 9.9 eV against a measured 8.9 (Afanas'ev and Stesmans, 2000)."], "this_stack": {"electron_barrier_ev": 2.374, "hole_barrier_ev": 2.346, "r2scan_gap_at_one_k_point_ev": 1.452}, "mean_of_all_stacks": {"electron_barrier_ev": 2.58, "hole_barrier_ev": 2.14, "percent_with_a_gap": 90.0}, "partly_crystallised": false, "strongest_bragg_peak_of_the_cations": 0.342, "mean_atom_of_the_channel_faces": {"bonds_to_insulator_anions": 2.375, "bonds_to_insulator_cations": 0.062, "bonds_along_the_face": 0.0, "share_with_under_four_bonds": 0.0}, "largest_force_left_ev_angstrom": 0.216, "quench_ps": 13.8, "structure_from_learned_potential": {"lattice_angstrom": [[12.012, 0.0, 0.0], [0.0, 12.012, 0.0], [0.0, 0.0, 32.84]], "sites_fractional": [["In", 0.0044, 0.9924, 0.454], ["In", 0.2816, 0.2585, 0.4574], ["In", 0.0103, 0.4917, 0.448], ["In", 0.2928, 0.7814, 0.4698], ["In", 0.547, 0.0244, 0.4698], ["In", 0.769, 0.2617, 0.4434], ["In", 0.5312, 0.566, 0.4719], ["In", 0.7599, 0.7733, 0.4505], ["P", 0.1433, 0.368, 0.4109], ["As", 0.4009, 0.1238, 0.414], ["P", 0.1447, 0.8771, 0.4153], ["As", 0.3823, 0.6351, 0.4154], ["P", 0.6239, 0.3965, 0.4155], ["As", 0.8891, 0.1213, 0.4049], ["P", 0.629, 0.8953, 0.4111], ["As", 0.8818, 0.6307, 0.4094], ["In", 0.0145, 0.2561, 0.3635], ["In", 0.2565, 0.0096, 0.3674], ["In", 0.016, 0.7596, 0.3663], ["In", 0.2563, 0.5086, 0.3665], ["In", 0.5125, 0.2603, 0.3673], ["In", 0.7482, 0.0043, 0.3627], ["In", 0.5084, 0.757, 0.3671], ["In", 0.7465, 0.504, 0.3655], ["P", 0.125, 0.125, 0.32], ["As", 0.375, 0.375, 0.32], ["P", 0.125, 0.625, 0.32], ["As", 0.375, 0.875, 0.32], ["P", 0.625, 0.125, 0.32], ["As", 0.875, 0.375, 0.32], ["P", 0.625, 0.625, 0.32], ["As", 0.875, 0.875, 0.32], ["In", 0.004, 0.0, 0.2743], ["In", 0.246, 0.25, 0.2743], ["In", 0.004, 0.5, 0.2743], ["In", 0.246, 0.75, 0.2743], ["In", 0.504, 0.0, 0.2743], ["In", 0.746, 0.25, 0.2743], ["In", 0.504, 0.5, 0.2743], ["In", 0.746, 0.75, 0.2743], ["P", 0.125, 0.375, 0.2286], ["As", 0.375, 0.125, 0.2286], ["P", 0.125, 0.875, 0.2286], ["As", 0.375, 0.625, 0.2286], ["P", 0.625, 0.375, 0.2286], ["As", 0.875, 0.125, 0.2286], ["P", 0.625, 0.875, 0.2286], ["As", 0.875, 0.625, 0.2286], ["In", 0.004, 0.25, 0.1829], ["In", 0.246, 0.0, 0.1829], ["In", 0.004, 0.75, 0.1829], ["In", 0.246, 0.5, 0.1829], ["In", 0.504, 0.25, 0.1829], ["In", 0.746, 0.0, 0.1829], ["In", 0.504, 0.75, 0.1829], ["In", 0.746, 0.5, 0.1829], ["P", 0.125, 0.125, 0.1372], ["As", 0.375, 0.375, 0.1372], ["P", 0.125, 0.625, 0.1372], ["As", 0.375, 0.875, 0.1372], ["P", 0.625, 0.125, 0.1372], ["As", 0.875, 0.375, 0.1372], ["P", 0.625, 0.625, 0.1372], ["As", 0.875, 0.875, 0.1372], ["In", 0.9997, 0.0032, 0.0899], ["In", 0.245, 0.2565, 0.0866], ["In", 0.0042, 0.503, 0.0898], ["In", 0.2325, 0.7603, 0.0924], ["In", 0.5005, 0.0068, 0.0914], ["In", 0.7349, 0.2588, 0.0896], ["In", 0.5028, 0.4968, 0.091], ["In", 0.745, 0.7545, 0.0945], ["P", 0.13, 0.3977, 0.0367], ["As", 0.3753, 0.1236, 0.0399], ["P", 0.1065, 0.8702, 0.0422], ["As", 0.3601, 0.6289, 0.0499], ["P", 0.6067, 0.3712, 0.0412], ["As", 0.8667, 0.1315, 0.0436], ["P", 0.6321, 0.8846, 0.0482], ["As", 0.878, 0.6438, 0.0486], ["In", 0.0077, 0.2548, 0.0006], ["In", 0.2345, 0.995, 0.0008], ["In", 0.9645, 0.769, 0.9878], ["In", 0.2226, 0.5702, 0.9898], ["In", 0.4745, 0.2332, 0.9793], ["In", 0.7219, 0.0222, 0.9967], ["In", 0.508, 0.7445, 0.0132], ["In", 0.7373, 0.5186, 0.0115], ["Y", 0.7555, 0.1374, 0.8201], ["O", 0.7294, 0.1876, 0.887], ["O", 0.2285, 0.0075, 0.591], ["Y", 0.6773, 0.5972, 0.7558], ["Y", 0.3787, 0.9455, 0.632], ["O", 0.6398, 0.6982, 0.4866], ["Y", 0.7696, 0.2955, 0.943], ["Y", 0.9219, 0.4207, 0.7807], ["O", 0.2894, 0.6906, 0.7128], ["Y", 0.1458, 0.1144, 0.6382], ["O", 0.4096, 0.256, 0.7645], ["Y", 0.0249, 0.7253, 0.5122], ["O", 0.9722, 0.8986, 0.9363], ["O", 0.5356, 0.0896, 0.6341], ["Y", 0.9172, 0.7047, 0.6764], ["Y", 0.5851, 0.0695, 0.5702], ["O", 0.8901, 0.3749, 0.4738], ["O", 0.5459, 0.2369, 0.6996], ["Y", 0.2708, 0.5225, 0.5184], ["O", 0.1688, 0.9302, 0.8588], ["O", 0.7891, 0.0722, 0.5875], ["O", 0.5083, 0.8336, 0.9597], ["O", 0.4774, 0.6241, 0.6422], ["Y", 0.8431, 0.9352, 0.8832], ["O", 0.7743, 0.2578, 0.6628], ["Y", 0.3823, 0.5788, 0.7569], ["O", 0.4287, 0.1447, 0.9208], ["O", 0.844, 0.6851, 0.9503], ["Y", 0.7962, 0.4536, 0.5232], ["Y", 0.3762, 0.7739, 0.9197], ["Y", 0.1432, 0.5352, 0.8488], ["O", 0.0274, 0.5747, 0.7041], ["O", 0.5113, 0.8832, 0.6747], ["O", 0.401, 0.3738, 0.9546], ["Y", 0.0964, 0.9299, 0.7135], ["Y", 0.6004, 0.0547, 0.699], ["O", 0.4592, 0.1175, 0.5185], ["O", 0.7218, 0.1491, 0.7519], ["Y", 0.3693, 0.2996, 0.7003], ["O", 0.984, 0.0329, 0.7494], ["O", 0.8966, 0.8583, 0.48], ["O", 0.8641, 0.4011, 0.8944], ["Y", 0.6113, 0.7271, 0.6641], ["O", 0.2978, 0.4065, 0.8539], ["Y", 0.5345, 0.5279, 0.5912], ["Y", 0.263, 0.3022, 0.8033], ["O", 0.1202, 0.594, 0.4824], ["Y", 0.9916, 0.2811, 0.8728], ["O", 0.2376, 0.6226, 0.7972], ["O", 0.0671, 0.1998, 0.587], ["O", 0.9056, 0.3577, 0.5602], ["Y", 0.836, 0.984, 0.53], ["O", 0.6051, 0.4646, 0.52], ["O", 0.1701, 0.859, 0.7703], ["Y", 0.5732, 0.8178, 0.8379], ["O", 0.6708, 0.4491, 0.625], ["O", 0.4083, 0.8897, 0.8663], ["O", 0.4993, 0.9952, 0.7513], ["O", 0.7554, 0.6307, 0.6955], ["Y", 0.5055, 0.5205, 0.9349], ["Y", 0.6739, 0.7562, 0.9352], ["O", 0.8845, 0.6055, 0.5316], ["Y", 0.1011, 0.4087, 0.6908], ["Y", 0.4234, 0.8346, 0.7315], ["Y", 0.0844, 0.7833, 0.8993], ["O", 0.2695, 0.4292, 0.7318], ["O", 0.2386, 0.9332, 0.9402], ["O", 0.4286, 0.3648, 0.6393], ["Y", 0.8043, 0.7099, 0.5816], ["O", 0.9832, 0.3162, 0.7299], ["Y", 0.8065, 0.4538, 0.6694], ["O", 0.6365, 0.4078, 0.9147], ["O", 0.8558, 0.4226, 0.9797], ["O", 0.0879, 0.6573, 0.9622], ["O", 0.2433, 0.0009, 0.6799], ["Y", 0.0536, 0.2495, 0.5262], ["Y", 0.2705, 0.3673, 0.6034], ["Y", 0.1068, 0.6733, 0.7532], ["O", 0.2186, 0.2681, 0.6615], ["O", 0.1228, 0.1247, 0.9873], ["O", 0.5363, 0.6944, 0.7246], ["O", 0.6593, 0.1747, 0.482], ["O", 0.0844, 0.3661, 0.8198], ["O", 0.7777, 0.7999, 0.6392], ["Y", 0.305, 0.0128, 0.529], ["O", 0.412, 0.9009, 0.4872], ["Y", 0.5283, 0.7965, 0.5322], ["Y", 0.3008, 0.0437, 0.885], ["O", 0.9978, 0.625, 0.8797], ["Y", 0.0352, 0.979, 0.8165], ["Y", 0.3022, 0.6323, 0.6477], ["O", 0.639, 0.1637, 0.969], ["Y", 0.263, 0.3314, 0.912], ["O", 0.1057, 0.4241, 0.9096], ["O", 0.6063, 0.0113, 0.8432], ["O", 0.9707, 0.1042, 0.6584], ["Y", 0.0225, 0.5021, 0.5908], ["Y", 0.6155, 0.3198, 0.7536], ["Y", 0.1282, 0.8378, 0.5927], ["O", 0.7626, 0.4258, 0.7363], ["O", 0.402, 0.6626, 0.5093], ["O", 0.7742, 0.9852, 0.6958], ["O", 0.1703, 0.1811, 0.8964], ["O", 0.9447, 0.215, 0.9416], ["O", 0.3554, 0.5093, 0.5766], ["O", 0.4536, 0.933, 0.5713], ["O", 0.4385, 0.7603, 0.794], ["O", 0.1769, 0.4945, 0.6343], ["O", 0.9994, 0.5882, 0.7969], ["Y", 0.5939, 0.2809, 0.6363], ["Y", 0.2779, 0.8008, 0.8239], ["O", 0.1807, 0.8476, 0.5182], ["O", 0.2063, 0.1628, 0.5028], ["Y", 0.8793, 0.1692, 0.715], ["O", 0.3689, 0.3806, 0.4913], ["O", 0.8388, 0.9771, 0.8132], ["O", 0.6105, 0.6168, 0.9795], ["O", 0.5341, 0.4822, 0.7627], ["O", 0.6221, 0.6928, 0.5794], ["O", 0.8561, 0.2906, 0.8207], ["O", 0.0919, 0.6699, 0.5704], ["Y", 0.7132, 0.3854, 0.8546], ["O", 0.7675, 0.5258, 0.8156], ["O", 0.7366, 0.7883, 0.8727], ["O", 0.233, 0.7023, 0.8769], ["O", 0.608, 0.2569, 0.8164], ["O", 0.6524, 0.9438, 0.5207], ["Y", 0.8209, 0.899, 0.755], ["O", 0.3168, 0.1368, 0.827], ["O", 0.9682, 0.8319, 0.8486], ["O", 0.8875, 0.5947, 0.6225], ["O", 0.9634, 0.0921, 0.5039], ["O", 0.9192, 0.8591, 0.5683], ["O", 0.7307, 0.7601, 0.7866], ["O", 0.9675, 0.3849, 0.6429], ["O", 0.3458, 0.6087, 0.948], ["O", 0.5327, 0.6864, 0.8944], ["Y", 0.954, 0.5267, 0.934], ["Y", 0.5302, 0.2895, 0.5096], ["Y", 0.5968, 0.0791, 0.9074], ["Y", 0.8629, 0.9582, 0.636], ["Y", 0.8638, 0.6775, 0.8347], ["O", 0.1518, 0.4045, 0.5486], ["O", 0.0236, 0.861, 0.6514], ["O", 0.5871, 0.2556, 0.5697], ["O", 0.7176, 0.9511, 0.9368], ["Y", 0.8954, 0.236, 0.6117], ["O", 0.9652, 0.085, 0.8677], ["Y", 0.057, 0.0671, 0.9298], ["O", 0.2794, 0.7917, 0.6226], ["O", 0.9639, 0.7973, 0.7335], ["Y", 0.4793, 0.1167, 0.8004]]}, "structure_after_r2scan": {"lattice_angstrom": [[12.012, 0.0, 0.0], [0.0, 12.012, 0.0], [0.0, 0.0, 32.84]], "sites_fractional": [["In", 0.993, 0.9758, 0.456], ["In", 0.2734, 0.2387, 0.4604], ["In", 0.0121, 0.4795, 0.4503], ["In", 0.2687, 0.7778, 0.4651], ["In", 0.5415, 0.0032, 0.4713], ["In", 0.7628, 0.2476, 0.4444], ["In", 0.5303, 0.5396, 0.4752], ["In", 0.757, 0.755, 0.4528], ["P", 0.144, 0.3583, 0.4118], ["As", 0.3988, 0.1128, 0.4152], ["P", 0.1363, 0.8763, 0.4132], ["As", 0.3793, 0.6251, 0.4201], ["P", 0.6231, 0.3893, 0.4158], ["As", 0.887, 0.1121, 0.4058], ["P", 0.6289, 0.8811, 0.4127], ["As", 0.8826, 0.6185, 0.4109], ["In", 0.0101, 0.2515, 0.3645], ["In", 0.2544, 0.0086, 0.3669], ["In", 0.0093, 0.7524, 0.3664], ["In", 0.2538, 0.5048, 0.3681], ["In", 0.507, 0.2545, 0.3683], ["In", 0.7428, 0.9983, 0.3637], ["In", 0.5019, 0.7495, 0.3688], ["In", 0.744, 0.4996, 0.3658], ["P", 0.125, 0.125, 0.32], ["As", 0.375, 0.375, 0.32], ["P", 0.125, 0.625, 0.32], ["As", 0.375, 0.875, 0.32], ["P", 0.625, 0.125, 0.32], ["As", 0.875, 0.375, 0.32], ["P", 0.625, 0.625, 0.32], ["As", 0.875, 0.875, 0.32], ["In", 0.004, 0.0, 0.2743], ["In", 0.246, 0.25, 0.2743], ["In", 0.004, 0.5, 0.2743], ["In", 0.246, 0.75, 0.2743], ["In", 0.504, 0.0, 0.2743], ["In", 0.746, 0.25, 0.2743], ["In", 0.504, 0.5, 0.2743], ["In", 0.746, 0.75, 0.2743], ["P", 0.125, 0.375, 0.2286], ["As", 0.375, 0.125, 0.2286], ["P", 0.125, 0.875, 0.2286], ["As", 0.375, 0.625, 0.2286], ["P", 0.625, 0.375, 0.2286], ["As", 0.875, 0.125, 0.2286], ["P", 0.625, 0.875, 0.2286], ["As", 0.875, 0.625, 0.2286], ["In", 0.004, 0.25, 0.1829], ["In", 0.246, 0.0, 0.1829], ["In", 0.004, 0.75, 0.1829], ["In", 0.246, 0.5, 0.1829], ["In", 0.504, 0.25, 0.1829], ["In", 0.746, 0.0, 0.1829], ["In", 0.504, 0.75, 0.1829], ["In", 0.746, 0.5, 0.1829], ["P", 0.125, 0.125, 0.1372], ["As", 0.375, 0.375, 0.1372], ["P", 0.125, 0.625, 0.1372], ["As", 0.375, 0.875, 0.1372], ["P", 0.625, 0.125, 0.1372], ["As", 0.875, 0.375, 0.1372], ["P", 0.625, 0.625, 0.1372], ["As", 0.875, 0.875, 0.1372], ["In", 0.0013, 0.0003, 0.0891], ["In", 0.2449, 0.2541, 0.086], ["In", 0.0075, 0.5005, 0.0902], ["In", 0.2353, 0.7577, 0.0918], ["In", 0.5014, 0.0033, 0.0917], ["In", 0.7356, 0.2542, 0.089], ["In", 0.5045, 0.4952, 0.0897], ["In", 0.7462, 0.7513, 0.0941], ["P", 0.1257, 0.3891, 0.0376], ["As", 0.3709, 0.113, 0.0413], ["P", 0.0992, 0.8562, 0.0435], ["As", 0.3579, 0.6239, 0.0481], ["P", 0.6053, 0.3627, 0.0415], ["As", 0.8616, 0.1212, 0.0438], ["P", 0.6235, 0.8727, 0.0489], ["As", 0.8787, 0.6369, 0.0488], ["In", 0.9926, 0.2538, 0.0005], ["In", 0.2213, 0.9886, 0.0042], ["In", 0.9584, 0.7464, 0.9844], ["In", 0.2167, 0.5519, 0.9908], ["In", 0.4646, 0.1867, 0.9745], ["In", 0.7245, 0.9975, 0.9986], ["In", 0.5092, 0.7319, 0.0096], ["In", 0.7467, 0.5012, 0.0124], ["Y", 0.7345, 0.1205, 0.8218], ["O", 0.7427, 0.111, 0.8921], ["O", 0.2223, 0.9907, 0.5927], ["Y", 0.643, 0.5699, 0.7576], ["Y", 0.3703, 0.9318, 0.6357], ["O", 0.645, 0.67, 0.4895], ["Y", 0.762, 0.2568, 0.9413], ["Y", 0.9032, 0.4045, 0.7787], ["O", 0.2281, 0.5853, 0.7031], ["Y", 0.107, 0.0852, 0.6383], ["O", 0.3933, 0.2149, 0.7658], ["Y", 0.0214, 0.7074, 0.5197], ["O", 0.9682, 0.8719, 0.9361], ["O", 0.5244, 0.0539, 0.6365], ["Y", 0.8768, 0.6641, 0.6845], ["Y", 0.5783, 0.0384, 0.5736], ["O", 0.8913, 0.3592, 0.4742], ["O", 0.5163, 0.193, 0.7011], ["Y", 0.2634, 0.4949, 0.522], ["O", 0.1736, 0.8847, 0.8534], ["O", 0.7742, 0.0396, 0.5894], ["O", 0.5053, 0.799, 0.9516], ["O", 0.4364, 0.6238, 0.6316], ["Y", 0.8388, 0.9255, 0.8856], ["O", 0.7375, 0.2409, 0.6618], ["Y", 0.3474, 0.5137, 0.747], ["O", 0.4298, 0.0894, 0.9214], ["O", 0.8359, 0.6467, 0.9504], ["Y", 0.7898, 0.4447, 0.52], ["Y", 0.3943, 0.7046, 0.9103], ["Y", 0.1303, 0.5073, 0.8454], ["O", 0.9703, 0.5257, 0.7147], ["O", 0.4994, 0.8574, 0.6792], ["O", 0.3912, 0.3284, 0.9534], ["Y", 0.1234, 0.899, 0.712], ["Y", 0.5879, 0.0217, 0.7042], ["O", 0.4539, 0.0891, 0.5203], ["O", 0.6936, 0.1297, 0.7535], ["Y", 0.3243, 0.2103, 0.6998], ["O", 0.0148, 0.9804, 0.7552], ["O", 0.8957, 0.8359, 0.483], ["O", 0.8451, 0.3782, 0.8948], ["Y", 0.5791, 0.6949, 0.6616], ["O", 0.2774, 0.3754, 0.8494], ["Y", 0.5077, 0.5188, 0.5854], ["Y", 0.237, 0.2673, 0.8006], ["O", 0.1173, 0.5812, 0.4869], ["Y", 0.9755, 0.2606, 0.8722], ["O", 0.2306, 0.5866, 0.7925], ["O", 0.0425, 0.1801, 0.5869], ["O", 0.8827, 0.341, 0.5592], ["Y", 0.8298, 0.9566, 0.5329], ["O", 0.6041, 0.4345, 0.5222], ["O", 0.229, 0.8053, 0.7547], ["Y", 0.5895, 0.8257, 0.8211], ["O", 0.6179, 0.434, 0.6306], ["O", 0.4096, 0.8498, 0.8657], ["O", 0.5047, 0.9488, 0.7614], ["O", 0.7155, 0.6002, 0.6968], ["Y", 0.5096, 0.4717, 0.9466], ["Y", 0.6729, 0.7167, 0.9313], ["O", 0.8868, 0.5858, 0.5393], ["Y", 0.0735, 0.3783, 0.692], ["Y", 0.4143, 0.7998, 0.7354], ["Y", 0.0837, 0.7596, 0.8964], ["O", 0.2377, 0.3552, 0.737], ["O", 0.2088, 0.9347, 0.9423], ["O", 0.3785, 0.2911, 0.642], ["Y", 0.7946, 0.6933, 0.5865], ["O", 0.9593, 0.285, 0.7327], ["Y", 0.7677, 0.4289, 0.6698], ["O", 0.6255, 0.3588, 0.9168], ["O", 0.8552, 0.3896, 0.9809], ["O", 0.0838, 0.6357, 0.961], ["O", 0.2564, 0.0249, 0.6842], ["Y", 0.0345, 0.2308, 0.5257], ["Y", 0.2312, 0.3265, 0.6055], ["Y", 0.0966, 0.6337, 0.7483], ["O", 0.1676, 0.2398, 0.6624], ["O", 0.1103, 0.1198, 0.9929], ["O", 0.4921, 0.6432, 0.7186], ["O", 0.6502, 0.1588, 0.4812], ["O", 0.0617, 0.3403, 0.8185], ["O", 0.7692, 0.7793, 0.645], ["Y", 0.2974, 0.9901, 0.5311], ["O", 0.402, 0.8724, 0.4888], ["Y", 0.5205, 0.772, 0.5332], ["Y", 0.2932, 0.0031, 0.8867], ["O", 0.9881, 0.6054, 0.879], ["Y", 0.0377, 0.9684, 0.8215], ["Y", 0.2588, 0.6056, 0.6373], ["O", 0.632, 0.1273, 0.9689], ["Y", 0.2513, 0.312, 0.9097], ["O", 0.0902, 0.3983, 0.9064], ["O", 0.5916, 0.9988, 0.8432], ["O", 0.931, 0.1059, 0.6581], ["Y", 0.9963, 0.4781, 0.5924], ["Y", 0.5788, 0.2886, 0.755], ["Y", 0.1198, 0.8308, 0.5965], ["O", 0.7308, 0.3955, 0.737], ["O", 0.4258, 0.6084, 0.5231], ["O", 0.7725, 0.9726, 0.7016], ["O", 0.1741, 0.1547, 0.8999], ["O", 0.9419, 0.2006, 0.9412], ["O", 0.3284, 0.4703, 0.5826], ["O", 0.4407, 0.903, 0.5737], ["O", 0.4545, 0.7279, 0.7948], ["O", 0.1406, 0.4591, 0.634], ["O", 0.9911, 0.568, 0.7982], ["Y", 0.555, 0.2539, 0.6386], ["Y", 0.2866, 0.759, 0.8211], ["O", 0.1726, 0.831, 0.5197], ["O", 0.1937, 0.1419, 0.5043], ["Y", 0.8377, 0.1683, 0.712], ["O", 0.3641, 0.3553, 0.4955], ["O", 0.8339, 0.9693, 0.813], ["O", 0.612, 0.597, 0.9847], ["O", 0.5084, 0.4517, 0.7665], ["O", 0.6151, 0.6775, 0.583], ["O", 0.8315, 0.2764, 0.823], ["O", 0.1008, 0.6518, 0.58], ["Y", 0.6934, 0.3788, 0.8537], ["O", 0.7513, 0.516, 0.8146], ["O", 0.7225, 0.7783, 0.8694], ["O", 0.2305, 0.6641, 0.8747], ["O", 0.5899, 0.2401, 0.8208], ["O", 0.6466, 0.9182, 0.5219], ["Y", 0.8457, 0.8856, 0.7551], ["O", 0.2917, 0.0972, 0.8273], ["O", 0.9605, 0.8173, 0.8484], ["O", 0.8672, 0.5735, 0.627], ["O", 0.9478, 0.0708, 0.5062], ["O", 0.9194, 0.8319, 0.5712], ["O", 0.7342, 0.7477, 0.7798], ["O", 0.9307, 0.3619, 0.6435], ["O", 0.342, 0.5599, 0.9481], ["O", 0.5418, 0.6067, 0.9016], ["Y", 0.9462, 0.4998, 0.9318], ["Y", 0.5254, 0.2626, 0.5139], ["Y", 0.5907, 0.0163, 0.9108], ["Y", 0.8514, 0.9423, 0.6411], ["Y", 0.8582, 0.6623, 0.833], ["O", 0.1299, 0.3829, 0.5467], ["O", 0.0337, 0.9063, 0.6489], ["O", 0.5814, 0.2213, 0.5732], ["O", 0.7221, 0.9077, 0.9427], ["Y", 0.8628, 0.2179, 0.6101], ["O", 0.9737, 0.0641, 0.8714], ["Y", 0.0554, 0.0517, 0.9346], ["O", 0.2436, 0.79, 0.642], ["O", 0.9806, 0.771, 0.725], ["Y", 0.4593, 0.0885, 0.8051]]}, "definitions": "The barrier for holes is the channel's valence edge less the insulator's, and that for electrons is the insulator's conduction edge less the channel's. By our own rule, the glass's valence edge passes over one filled level for every 20 anions, which in oxides usually puts it 0.2 to 0.7 eV under the highest, and with nitrogen can put it further. Its conduction edge passes over up to as many empty levels that are spread over fewer than ten atoms.", "run_times": ["r²SCAN and HSE06 on the channel's crystal in our DFT code (8 atoms): 118 s on 16 vCPUs (AMD EPYC).", "melt, quench and vibrations of the glass with PET-MAD, 6 runs (100 atoms): 794 to 1,457 s each on 4 vCPUs (AMD EPYC, Intel Xeon).", "r²SCAN relaxation of the glass in our DFT code, 6 runs (100 atoms): 71 to 793 s each on 16 vCPUs (AMD EPYC, Intel Xeon).", "levels of the glass in our DFT code, once with HSE06 and twice with dielectric-dependent PBE0, 6 runs (100 atoms): 268 to 374 s each on 16 vCPUs (AMD EPYC, Intel Xeon).", "melt and quench of the insulator on the channel with PET-MAD, 10 runs (240 atoms): 604 to 1,366 s each on 16 vCPUs (AMD EPYC, Intel Xeon).", "r²SCAN relaxation of the stack in our DFT code, 10 runs (240 atoms): 256 to 524 s each on 16 vCPUs (AMD EPYC, Intel Xeon)."]}